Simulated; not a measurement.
{"formula": "TlInP2Se6", "space_group": "P-1", "property": "the band gap in LAK, TASK, mTASK or HLE17, semilocal stand-ins for a hybrid", "method": {"name": "a meta-GGA made for gaps, starting from the crystal as relaxed in r²SCAN+rVV10", "program": "VASP 6.6.1", "settings": {"functional": "HLE17"}, "run_in": "HLE17", "in_general": "Each meta-GGA is self-consistent on the ground state's structure and magnetic order, without spin–orbit coupling. Against measured gaps, our mean signed errors for s–p semiconductors and for insulators over 4.5 eV were: TASK +0.1 and −0.5 eV, mTASK +0.4 and +0.5, LAK −0.2 and −2.4, HLE17 −0.3 and −1.7, and r²SCAN −0.6 and −2.5. All were low for oxides with empty d shells, and TASK averaged −0.7 in oxides and fluorides. VASP gives the levels, and our own scripts find the band edges. Any check in GPAW calls Libxc through a wrapper of our own for LAK and HLE17, and makes some of its PAW files afresh.", "caveats": ["HLE17's authors scaled its exchange and correlation empirically, partly to match semiconductors' measured band gaps, and this crystal may have been among those used."]}, "values": {"band_gap_in_HLE17_in_eV": 1.72, "excess_of_the_least_direct_gap_over_the_band_gap_in_HLE17_in_eV": 0.16}, "structure": {"cell": {"a": 6.47, "b": 7.585, "c": 12.169, "alpha": 100.61, "beta": 93.65, "gamma": 113.3}, "sites": [["Tl", "2i", 0.185, 0.3244, 0.0385], ["In", "2i", 0.293, 0.0689, 0.5919], ["P", "2i", 0.0689, 0.6562, 0.2958], ["P", "2i", 0.1996, 0.9485, 0.2458], ["Se", "2i", 0.0545, 0.2848, 0.5383], ["Se", "2i", 0.0944, 0.9788, 0.7758], ["Se", "2i", 0.2003, 0.5556, 0.8321], ["Se", "2i", 0.3292, 0.9146, 0.0897], ["Se", "2i", 0.3585, 0.5775, 0.3152], ["Se", "2i", 0.4685, 0.1587, 0.3898]], "relaxed_in": "r²SCAN+rVV10", "starting_structure": "a measured one from the Crystallography Open Database"}, "notes_on_the_results": {"notes": ["Band gap in HLE17, by VASP, on the structure that r²SCAN+rVV10 gave: 1.72 eV, indirect, from the zone-boundary point k = (0, 0.5, 0) to a point near k = (0.01, −0.05, 0.4). The least direct gap is 1.88 eV, at a point near k = (0.01, −0.06, 0.42). Here k is in the reciprocal axes of the conventional cell.", "Band gap in r²SCAN+rVV10 itself, by our DFT code in the ground state: 1.77 eV, indirect, from a point near k = (0.43, −0.39, 0.52) to a point near k = (0, −0.09, 0.4)."]}, "run_times": {"this_calculation": ["VASP, HLE17 ground state and band-edge search (20 atoms, 18 k-points): 49 min on 16 vCPUs (AMD EPYC)."]}}